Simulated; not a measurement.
{"formula": "ZnGaAlTe2Se2", "space_group": "P1", "property": "orbital make-up of the electronic states", "method": {"name": "r²SCAN+rVV10, with Löwdin's projections of the states", "program": "our DFT code", "known_error": "In our tests on 61 crystals, our DFT code and VASP agreed within 0.05 eV on a centre and 1 point on a share nine times in ten, but another choice of orbitals often changes a share by 10 to 60% of itself, and typically moves a centre by 0.1 eV, or by 0.3 for an early metal's d and 0.7 for a metal's p."}, "notes": ["Our DFT code projects the states on free atoms' orbitals, made orthogonal by Löwdin's method, and our own script averages over energy, so counts and shares are approximate.", "A shell's centre is the mean energy of the middle 80% of its filled states, over all its element's atoms, and its marks are the means around their 10% and 90% points. Its count includes its share of the bonds, so a formally empty shell has one too.", "In our tests against measurement (in arXiv:1505.05245 and arXiv:2007.11150), r²SCAN put the d states of Zn and Cd 1.6 to 3.2 eV too high.", "Energies are from the valence-band top, and states are counted down to −17 eV. A shell may have gaps between its marks, so its centre is a mean and needn't be a level. Weight in a distant band can pull a mark far out, and the centre too.", "The shares of the highest filled and the lowest empty state are means over any states that are degenerate with them. Those within 0.3 eV can differ, since a flatter band nearby can outweigh that state.", "The rest of the states lies in shells that aren't named, such as most elements' outer s, or in no orbital, as between the atoms. Most metals' empty p shells aren't projected on, so their neighbours' counts and shares take in part of that weight.", "These states are calculated without spin–orbit coupling, which would split Se 4p and Te 5p.", "The remaining notes are on the crystal's structure and ground state.", "The gap in r²SCAN+rVV10 is typically 20 to 30% too narrow, by our tests.", "With spin–orbit coupling a gap in r²SCAN+rVV10 is usually too narrow, so it needn't be nearer the real one than the gap without."], "values": {"filled_shells": {"Zn 3d": {"electrons_per_atom": 10.0, "centre_eV": -6.77, "lower_mark_eV": -6.9, "upper_mark_eV": -6.5}, "Ga 4s": {"electrons_per_atom": 1.1, "centre_eV": -7.05, "lower_mark_eV": -12.7, "upper_mark_eV": -4.2}, "Ga 4p": {"electrons_per_atom": 1.8, "centre_eV": null, "lower_mark_eV": null, "upper_mark_eV": -1.5}, "Al 3p": {"electrons_per_atom": 1.8, "centre_eV": null, "lower_mark_eV": null, "upper_mark_eV": -1.6}, "Te 5s": {"electrons_per_atom": 1.7, "centre_eV": -10.78, "lower_mark_eV": -11.3, "upper_mark_eV": -6.2}, "Te 5p": {"electrons_per_atom": 4.5, "centre_eV": -2.19, "lower_mark_eV": -5.2, "upper_mark_eV": -0.5}, "Se 4p": {"electrons_per_atom": 4.7, "centre_eV": -2.8, "lower_mark_eV": -5.6, "upper_mark_eV": -0.9}}, "shares_within_0.3_eV_of_the_valence_band_top_percent": {"Te 5p": 67, "Se 4p": 23, "Al 3p": 2, "Te 5s": 2, "Ga 4p": 1, "Zn 3d": 1, "the rest": 3}, "shares_within_0.3_eV_of_the_conduction_band_bottom_percent": {"Ga 4s": 34, "Te 5p": 23, "Se 4p": 18, "Al 3p": 7, "Ga 4p": 3, "Te 5s": 1, "the rest": 15}, "shares_of_the_highest_filled_state_percent": {"Te 5p": 66, "Se 4p": 25, "Al 3p": 3, "Te 5s": 1, "Zn 3d": 1, "the rest": 3}, "shares_of_the_lowest_empty_state_percent": {"Ga 4s": 37, "Te 5p": 23, "Se 4p": 19, "Al 3p": 6, "Ga 4p": 1, "the rest": 14}}, "structure": {"cell": {"a": 5.723, "b": 5.797, "c": 6.937, "alpha": 113.61, "beta": 113.95, "gamma": 90.07}, "sites": [["Zn", "1a", 0, 0, 0], ["Ga", "1a", 0.2709, 0.7668, 0.4972], ["Al", "1a", 0.4984, 0.5383, 0.9952], ["Te", "1a", 0.1018, 0.1502, 0.7266], ["Te", "1a", 0.8674, 0.3909, 0.2687], ["Se", "1a", 0.3927, 0.8989, 0.2526], ["Se", "1a", 0.6297, 0.6305, 0.741]], "relaxed_in": "r²SCAN+rVV10", "starting_structure": "a calculated one from the Open Quantum Materials Database"}, "ground_state": {"method": "r²SCAN+rVV10", "program": "our DFT code", "energy_above_hull_meV_per_atom": 45, "magnetic_order": "none"}, "notes_on_the_results": {"notes": ["Part of Ga 4p lies far down, among the s bands, which pull its lower mark down to −12.5 eV, and can pull its centre too, which comes out at −5.07 eV, so neither is given as a value.", "Part of Al 3p lies far down, among the s bands, which pull its lower mark down to −12.7 eV, and can pull its centre too, which comes out at −5.34 eV, so neither is given as a value."]}, "run_times": {"this_property": ["Our DFT code, r²SCAN+rVV10 single point with density of states (7 atoms, 5×5×5 k-mesh, 1,210-point k-mesh for the density of states): 64 s on 16 vCPUs (AMD EPYC)."]}}